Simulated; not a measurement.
{"formula": "NiS2O6F2", "space_group": "P-3", "property": "refractive index and optical absorption", "method": {"name": "r²SCAN+U+rVV10 by independent particles, moved to HSE06's gap, without excitons, local fields, phonons or spin–orbit coupling", "program": "dft", "known_error": "We have no test on magnets, and in our tests on 54 other crystals with direct gaps over 1.2 eV, it missed the refractive index measured below the gap by 3% on average."}, "notes": ["In a magnet one shift for all transitions is crude, and those within an ion's own shell, which colour many such crystals, are missing. Local fields would lower the index and the absorption most for light polarised perpendicular to its layers. In our tests on four layered semiconductors, that index less the one within the layers was 0.2 to 0.6 too high, so a large birefringence may be half the real one, and a small one many times too small or of the wrong sign.", "The onsets share the error of HSE06's gap. In our tests on 44 magnetic insulators of 3d metals, HSE06 missed the measured gap, mostly an edge of absorption, by 0.7 eV on average, and was usually too wide.", "The remaining notes are on the crystal's structure and ground state.", "In our tests on oxides of divalent Mn or Ni, the gap in r²SCAN with a U was mostly too narrow, by up to 1.8 eV.", "r²SCAN+U+rVV10 can choose the wrong magnetic order, or give one to a crystal that really has none."], "caution": "The crystal's structure or ground state is in some doubt; see the notes after the results.", "structure": {"cell": {"a": 4.89, "c": 6.679}, "sites": [["Ni", "1a", 0, 0, 0], ["S", "2d", "1/3", "2/3", 0.2304], ["O", "6g", 0.0622, 0.3645, 0.1803], ["F", "2d", "1/3", "2/3", 0.4634]], "relaxed_in": "r²SCAN+U+rVV10 (U = 2.4 eV on Ni)", "starting_structure": "a calculated one from the Alexandria database"}, "values": {"refractive_index_at_long_wavelengths": 1.58, "electronic_permittivity": 2.48, "refractive_index_at_589_nm": 1.59, "refractive_index_at_589_nm_by_polarisation": {"across c": 1.61, "along c": 1.54}, "birefringence_at_long_wavelengths": 0.07, "birefringence_at_589_nm": 0.073, "abbe_number": 73, "onset_of_direct_absorption_at_1_per_μm_eV": 6.14, "onset_above_band_gap_eV": 0.22, "onset_of_direct_absorption_at_10_per_μm_eV": 6.24, "direct_absorption_at_589_nm_per_μm": 0, "efficiency_of_an_ideal_solar_cell_0.5_μm_thick_by_direct_absorption_percent": 0.0}, "ground_state": {"method": "r²SCAN+U+rVV10", "program": "dft", "energy_above_hull_meV_per_atom": 0, "magnetic_order": "ferromagnetic", "kind_of_order_is_decided_in_this_method": false}, "notes_on_the_results": {"notes": ["Every transition is moved up by 1.21 eV, which makes the least direct gap 6.14 eV, as in HSE06. The band gap in HSE06 is 5.92 eV, and without a phonon or the flip of a spin nothing is absorbed between the two.", "The transition across r²SCAN+U+rVV10's least direct gap, at L, is forbidden or nearly so: its Kane energy 2|p|²/m is under 0.01 eV. No transition at that point up to 3.0 eV higher has a mean Kane energy of 1 eV. But absorption is strong just above that gap, so the transition across the least direct gap doesn't describe the edge.", "The polarisations' onsets lie close together: their spread, from where one reaches 1 per μm to where all do, is 0.01 eV.", "Up to 13 eV, the mean ε₂, smoothed, has 5 peaks, of which the lowest in energy and the most prominent are 0.63 at 6.4 eV, 0.74 at 8.5 eV, 0.46 at 9.2 eV and 3.9 at 10.7 eV.", "The remaining notes are on the crystal's structure and ground state.", "The magnetic order is undecided, since the lowest states are too close to rank with confidence."]}, "run_times": {"this_property": ["HSE06 single point with band energies (11 atoms, 36 k-points, bands at 3 k-points, spin-polarised): 19 s on 16 vCPUs (AMD EPYC).", "r²SCAN+U+rVV10 single point with independent-particle optics, 2 runs (11 atoms, 288 k-points, spin-polarised): 25 s (1 k-point for the optics, 26 empty bands) and 79 s (37 empty bands) on 16 vCPUs.", "Together these used 33 vCPU-minutes."]}}